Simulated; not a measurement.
{"formula": "BaTeF6", "space_group": "C2/m", "property": "refractive index and optical absorption", "method": {"name": "r²SCAN with spin–orbit coupling, by independent particles, with the shift that would give HSE06's gap without the coupling, and without excitons, local fields or phonons", "program": "dft", "known_error": "In our tests it missed 15 measured gaps of compounds of Tl, Pb or Bi by 0.4 eV on average, mostly too low, and eight refractive indices were 4% too high."}, "notes": ["Each transition is smeared by 0.1 eV, which limits how well an onset is placed.", "The onsets rest on HSE06's gap, which is too narrow in such halides, and leave out excitons, which lower a real edge and so take back part of that error. In our tests on five, that gap lay from 1.5 eV under the measured edge of absorption to 0.3 above it.", "The remaining notes are on the crystal's structure and ground state.", "The gap of a halide in r²SCAN is typically 25 to 35% too narrow, by our tests.", "With spin–orbit coupling a gap in r²SCAN is usually too narrow, so it needn't be nearer the real one than the gap without."], "caution": "The crystal's structure or ground state is in some doubt; see the notes after the results.", "structure": {"cell": {"a": 11.41, "b": 6.616, "c": 6.585, "beta": 125.24}, "sites": [["Ba", "2a", 0, 0, 0], ["Te", "2d", 0, 0.5, 0.5], ["F", "4i", 0.2779, 0, 0.2476], ["F", "8j", 0.0151, 0.2776, 0.293]], "relaxed_in": "r²SCAN", "starting_structure": "a calculated one from the Alexandria database"}, "values": {"refractive_index_at_long_wavelengths": 1.48, "electronic_permittivity": 2.19, "refractive_index_at_589_nm": 1.5, "birefringence_at_long_wavelengths": 0.0, "birefringence_at_589_nm": 0.0, "abbe_number": 28, "onset_of_direct_absorption_at_1_per_μm_eV": 5.22, "onset_above_band_gap_eV": 0.0, "onset_of_direct_absorption_at_10_per_μm_eV": 5.29, "direct_absorption_at_589_nm_per_μm": 0, "efficiency_of_an_ideal_solar_cell_0.5_μm_thick_by_direct_absorption_percent": 0.0}, "ground_state": {"method": "r²SCAN", "program": "dft", "energy_above_hull_meV_per_atom": 149, "magnetic_order": "none"}, "notes_on_the_results": {"notes": ["Every transition is moved up by 0.83 eV, which without the coupling would make the least direct gap 5.65 eV, as in HSE06. The coupling narrows r²SCAN's least direct gap by 0.43 eV, to 4.38 eV, which the shift makes 5.22 eV. It narrows r²SCAN's band gap by 0.43 eV, and the same change turns the 5.65 eV in HSE06 into 5.22 eV.", "Up to 12 eV, the mean ε₂, smoothed by 0.1 eV, has 6 peaks, of which the lowest in energy and the most prominent are 2.4 at 5.6 eV, 3.3 at 6.4 eV, 3.1 at 9.3 eV and 2.4 at 10.2 eV.", "Without the coupling, by the same functional and shift, absorption would reach 1 per μm at 5.65 eV, which is at its band gap of 5.65 eV; the index at 589 nm would be 1.50; the Abbe number would be 29.0; a film's efficiency would be 0.0%.", "The remaining notes are on the crystal's structure and ground state.", "Started from a learned potential's guess instead, DFT relaxes the crystal into another form, with space group R-3m and 16.03 Å³ per atom, which is 43 meV per atom lower.", "The crystal lies 149 meV per atom above another structure of this formula, one built by analogy with a form of PbTeF₆, in space group P2_1/c.", "Another structure of this formula, a measured one (COD 1521201) in space group Fdd2, lies 147 meV per atom below the crystal."]}, "run_times": {"this_property": ["r²SCAN single point (8 atoms, 48 k-points): 7 s on 4 vCPUs (AMD EPYC).", "HSE06 single point with band energies (8 atoms, 3×3×3 k-mesh, bands at 7 k-points): 9 s on 16 vCPUs (AMD EPYC).", "r²SCAN+SOC single point with band energies (8 atoms, 48 k-points, with a search for the band edges over many further k-points): 10 s on 16 vCPUs (AMD EPYC).", "r²SCAN+SOC single point with independent-particle optics (8 atoms, 105 k-points, 2,835-point k-mesh for the optics, 154 bands): 5.9 min on 16 vCPUs (AMD EPYC).", "r²SCAN single point with independent-particle optics (8 atoms, 105 k-points, 2,835-point k-mesh for the optics, 77 bands): 44 s on 16 vCPUs (AMD EPYC).", "r²SCAN single point with independent-particle optics (8 atoms, 72 k-points, 36-point k-mesh for the optics, 77 bands, k·p interpolation between the k-points): 22 s on 4 vCPUs (AMD EPYC).", "Together these used 1.9 vCPU-hours."]}}